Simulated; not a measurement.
{"formula": "CaRhO3", "space_group": "Cmcm", "property": "phonon-limited electrical resistivity", "method": {"name": "Harmonic phonons and their coupling to each spin's electrons by linear response in PBEsol, without spin–orbit coupling, and then the Boltzmann equation with the spins held in the ground state's order, whose result our own script scales to the converged plasma energies", "program": "dft", "known_error": "It leaves out magnons and disorder of the spins, and in our tests it gave 0.24 to 0.79 times the measured resistivities of seven magnets that are ordered at 300 K, and Fe's current a polarisation of 21%, against 77% measured in a film (arXiv:2412.20531). Those tests had a wider smearing, of Methfessel and Paxton's kind, than this run, whose Gaussian of 0.05 eV we haven't tested against measurements."}, "notes": ["The mesh of phonons stands for a supercell 12 Å wide.", "Magnons and disorder of the spins are left out. They add to the resistivity and mix the two spins' currents, the more so the nearer the ordering temperature is, which isn't calculated here.", "A magnet's phonons are interpolated plainly, with no correction from the mesh for the Fermi surface, which can put λ a fifth or more off.", "These numbers are for spins that are held in order, which can itself make directions differ. If the real crystal orders only below 300 K, or not at all, then at 300 K its current isn't polarised, and any disordered moments may scatter more than the phonons do.", "It's in PBEsol since we don't run r²SCAN's linear response on magnets.", "The remaining notes are on the crystal's structure and ground state.", "Without a U, r²SCAN can turn an insulating oxide or halide with moments into a metal.", "r²SCAN can give a metal moments that are too large, or that the real one lacks, and can choose the wrong order."], "caution": "Some of these results are doubtful; see the notes after them.", "structure": {"cell": {"a": 3.107, "b": 9.788, "c": 7.288}, "sites": [["Ca", "4c", 0, 0.2504, 0.25], ["Rh", "4a", 0, 0, 0], ["O", "4c", 0, 0.9244, 0.25], ["O", "8f", 0, 0.3732, 0.5522]], "relaxed_in": "r²SCAN", "starting_structure": "a calculated one from the Materials Project"}, "values": {"resistivity_300K_microohm_cm": 140, "resistivity_by_axis_300K_microohm_cm": {"a": 110, "b": 1600, "c": 87}, "current_weighted_mean_free_path_300K_nm": null, "currents_spin_polarisation_towards_the_majority_percent": -71, "largest_size_of_that_polarisation_along_any_direction_percent": 84, "carriers_by_spin": {"majority": {"plasma_energy_eV": 0.2, "states_at_fermi_level_per_eV_per_atom": 0.036, "electron_phonon_coupling_lambda": 0.024, "transport_electron_phonon_coupling": 0.025}, "minority": {"plasma_energy_eV": 1.9, "states_at_fermi_level_per_eV_per_atom": 0.33, "electron_phonon_coupling_lambda": 0.67, "transport_electron_phonon_coupling": 0.67}}}, "measured": ["The measured Néel temperature is 90 K (quoted by Bremholm et al., arXiv:1011.5125, 2010)."], "ground_state": {"method": "r²SCAN", "program": "dft", "energy_above_hull_meV_per_atom": 0, "magnetic_order": "ferromagnetic", "kind_of_order_is_decided_in_this_method": false}, "notes_on_the_results": {"notes": ["The values aren't for the structure given, but for the one to which it relaxes again in PBEsol, where its volume is 1.4% smaller. The moments within its atoms' spheres are 5% below the ground state's, and its net moment is 0.98 μB per formula unit, against the ground state's 1.00.", "The resistivity that is given without an axis is the inverse of the conductivity's mean over directions, any mean free path is a mean too, and each plasma energy a root mean square. The mean free path, weighted by the current, comes out at 2.31 nm. The mean free path is so short that a real crystal's resistivity would begin to saturate.", "The current is shared between the spins by Ziman's formula, as if only phonons scattered, and no collision flipped a spin. Its polarisation is then −71% in the mean over directions, and runs from −84% to −32% with the direction.", "One spin has only small pockets, whose carriers have few states of that spin to scatter to. By Ziman's formula they carry 15% of the current and give 52% of the mean free path, and the other spin's own path is 1.63 nm. Such pockets depend much on the functional, and collisions that flip a spin would shorten their carriers' paths most. So the mean free path isn't among the values.", "Any mean free path isn't scaled to the converged plasma energies, and its convergence wasn't checked. With an eighth of the points on the mesh for the Fermi surface, the resistivity differs by up to 19%. For any spin that carries much of the current, the full mesh's density of states is within 3% of the converged one. The phonons' own mesh wasn't refined. At q = (0, 0, 0.5), q = (0, 1, 0.5) and q = (0.5, 0.5, 0) in the reciprocal axes of the cell that is given, where a distortion would double the primitive cell, the phonons are merely interpolated, so an instability there could be missed.", "The remaining notes are on the crystal's structure and ground state.", "The magnetic order is undecided, since the lowest states are too close to rank with confidence.", "The ground state leaves out spin–orbit coupling, which is strong on Rh, and can change or remove the moments, and with them the order and any gap."]}, "run_times": {"this_property": ["PBEsol single point, 2 runs (10 atoms, spin-polarised): 7 s (96 k-points) and 39 s (864 k-points) on 4 vCPUs (Intel Xeon).", "PBEsol relaxation (10 atoms, 400 k-points, spin-polarised, 6 steps): 12 s on 16 vCPUs (Intel Xeon).", "PBEsol DFPT electron–phonon coupling with its ground state and Boltzmann resistivity (10 atoms, 1,500 k-points, 12-point q-mesh, 6,144-point fine k- and q-mesh, spin-polarised): 2.1 h on 60 vCPUs (Intel Xeon).", "Together these used 128 vCPU-hours."]}}